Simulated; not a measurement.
{"formula": "InSbSe3", "space_group": "Pnma", "property": "infrared spectrum", "method": {"name": "r²SCAN+rVV10, from the harmonic vibrations at Γ and the Born charges, with the response to a field in r²SCAN", "program": "dft", "known_error": "In our tests of r²SCAN on 200 measured infrared and Raman lines of 41 crystals, half of the frequencies were within 1.6% and nine in ten within 7%, soft ones worst, but no intensity was compared with a measurement."}, "notes": ["By symmetry, the optical modes are 10Ag + 5B1g + 10B2g + 5B3g, seen in Raman spectra alone; 9B1u + 4B2u + 9B3u, seen in infrared spectra alone; and 5Au, seen in neither.", "Only a few kinds of bond are examined in naming a mode's motion, so it may also stretch others.", "The lines are at their harmonic, transverse frequencies. Stability away from Γ wasn't calculated. Intensities are areas, averaged over directions and for a mole of the formula as it's written. A relative one has the largest as 100, and is null where symmetry forbids the line. Brackets give the direction of the field that is absorbed. Only the main shares of the kinetic energy are given.", "The values leave out spin–orbit coupling.", "The remaining notes are on the crystal's structure and ground state.", "The gap in r²SCAN+rVV10 is typically 20 to 30% too narrow, by our tests."], "caution": "Some of these results are doubtful; see the notes after them.", "structure": {"cell": {"a": 9.744, "b": 4, "c": 13.904}, "sites": [["In", "4c", 0.1481, 0.25, 0.0454], ["Sb", "4c", 0.0288, 0.25, 0.6429], ["Se", "4c", 0.0048, 0.25, 0.8811], ["Se", "4c", 0.161, 0.25, 0.4771], ["Se", "4c", 0.3065, 0.25, 0.2069]], "relaxed_in": "r²SCAN+rVV10", "starting_structure": "a calculated one from the Materials Project"}, "values": {"infrared_active_lines": 22, "strongest_line_cm-1": 86, "its_intensity_km_per_mol": 393, "total_intensity_km_per_mol": 1674, "highest_polar_longitudinal_frequency_cm-1": 223, "lines": [{"frequency_cm-1": 20, "symmetry": "B1u (∥ c)", "relative_intensity": 0, "raman_active": false, "kinetic_energy": "Se 49%, Sb 29%, In 21%"}, {"frequency_cm-1": 26, "symmetry": "Au", "relative_intensity": null, "raman_active": false, "kinetic_energy": "Se 48%, Sb 30%, In 22%"}, {"frequency_cm-1": 33, "symmetry": "B3u (∥ a)", "relative_intensity": 0, "raman_active": false, "kinetic_energy": "Sb 63%, Se 36%"}, {"frequency_cm-1": 45, "symmetry": "Ag", "relative_intensity": null, "raman_active": true, "kinetic_energy": "Sb 38%, In 37%, Se 26%"}, {"frequency_cm-1": 46, "symmetry": "B1u (∥ c)", "relative_intensity": 16, "raman_active": false, "kinetic_energy": "Sb 40%, Se 37%, In 22%"}, {"frequency_cm-1": 47, "symmetry": "B2g", "relative_intensity": null, "raman_active": true, "kinetic_energy": "In 51%, Se 33%, Sb 16%"}, {"frequency_cm-1": 50, "symmetry": "B1g", "relative_intensity": null, "raman_active": true, "kinetic_energy": "Sb 76%, Se 23%"}, {"frequency_cm-1": 51, "symmetry": "B3g", "relative_intensity": null, "raman_active": true, "kinetic_energy": "Sb 79%, Se 21%"}, {"frequency_cm-1": 54, "symmetry": "Au", "relative_intensity": null, "raman_active": false, "kinetic_energy": "In 41%, Se 40%, Sb 19%"}, {"frequency_cm-1": 58, "symmetry": "B3u (∥ a)", "relative_intensity": 2, "raman_active": false, "kinetic_energy": "In 50%, Se 47%"}, {"frequency_cm-1": 59, "symmetry": "Ag", "relative_intensity": null, "raman_active": true, "kinetic_energy": "Sb 52%, Se 37%"}, {"frequency_cm-1": 59, "symmetry": "B2u (∥ b)", "relative_intensity": 4, "raman_active": false, "kinetic_energy": "In 38%, Se 36%, Sb 26%"}, {"frequency_cm-1": 60, "symmetry": "B1g", "relative_intensity": null, "raman_active": true, "kinetic_energy": "In 66%, Se 31%"}, {"frequency_cm-1": 61, "symmetry": "B3g", "relative_intensity": null, "raman_active": true, "kinetic_energy": "In 68%, Se 32%"}, {"frequency_cm-1": 62, "symmetry": "B2g", "relative_intensity": null, "raman_active": true, "kinetic_energy": "Se 46%, Sb 46%"}, {"frequency_cm-1": 65, "symmetry": "Ag", "relative_intensity": null, "raman_active": true, "kinetic_energy": "Se 48%, In 27%, Sb 24%"}, {"frequency_cm-1": 70, "symmetry": "B2g", "relative_intensity": null, "raman_active": true, "kinetic_energy": "Sb 57%, Se 39%"}, {"frequency_cm-1": 86, "symmetry": "B2u (∥ b)", "relative_intensity": 100, "raman_active": false, "kinetic_energy": "Se 67%, Sb 32%"}, {"frequency_cm-1": 87, "symmetry": "Au", "relative_intensity": null, "raman_active": false, "kinetic_energy": "Se 65%, Sb 34%"}, {"frequency_cm-1": 95, "symmetry": "B3u (∥ a)", "relative_intensity": 17, "raman_active": false, "kinetic_energy": "Se 48%, In 34%, Sb 18%"}, {"frequency_cm-1": 97, "symmetry": "B1u (∥ c)", "relative_intensity": 0, "raman_active": false, "kinetic_energy": "In 45%, Se 44%"}, {"frequency_cm-1": 104, "symmetry": "Ag", "relative_intensity": null, "raman_active": true, "kinetic_energy": "Se 86%"}, {"frequency_cm-1": 107, "symmetry": "B1g", "relative_intensity": null, "raman_active": true, "kinetic_energy": "Se 100%"}, {"frequency_cm-1": 108, "symmetry": "B3g", "relative_intensity": null, "raman_active": true, "kinetic_energy": "Se 100%", "motion": "stretches In–Se"}, {"frequency_cm-1": 114, "symmetry": "B1u (∥ c)", "relative_intensity": 0, "raman_active": false, "kinetic_energy": "Se 75%, Sb 22%", "motion": "stretches In–Se"}, {"frequency_cm-1": 116, "symmetry": "B3u (∥ a)", "relative_intensity": 26, "raman_active": false, "kinetic_energy": "Se 83%, Sb 17%", "motion": "stretches In–Se"}, {"frequency_cm-1": 117, "symmetry": "B2g", "relative_intensity": null, "raman_active": true, "kinetic_energy": "Se 78%"}, {"frequency_cm-1": 121, "symmetry": "B2g", "relative_intensity": null, "raman_active": true, "kinetic_energy": "Se 69%, In 30%"}, {"frequency_cm-1": 122, "symmetry": "Ag", "relative_intensity": null, "raman_active": true, "kinetic_energy": "Se 64%, In 30%"}, {"frequency_cm-1": 137, "symmetry": "B2u (∥ b)", "relative_intensity": 94, "raman_active": false, "kinetic_energy": "Se 78%", "motion": "stretches Sb–Se"}, {"frequency_cm-1": 142, "symmetry": "Au", "relative_intensity": null, "raman_active": false, "kinetic_energy": "Se 83%", "motion": "stretches Sb–Se"}, {"frequency_cm-1": 148, "symmetry": "B1g", "relative_intensity": null, "raman_active": true, "kinetic_energy": "Se 77%, Sb 20%", "motion": "stretches Sb–Se"}, {"frequency_cm-1": 148, "symmetry": "B3u (∥ a)", "relative_intensity": 25, "raman_active": false, "kinetic_energy": "Se 77%, In 17%", "motion": "stretches In–Se"}, {"frequency_cm-1": 148, "symmetry": "B3g", "relative_intensity": null, "raman_active": true, "kinetic_energy": "Se 79%, Sb 21%", "motion": "stretches Sb–Se"}, {"frequency_cm-1": 154, "symmetry": "Au", "relative_intensity": null, "raman_active": false, "kinetic_energy": "Se 64%, In 33%", "motion": "stretches In–Se"}, {"frequency_cm-1": 156, "symmetry": "B1u (∥ c)", "relative_intensity": 4, "raman_active": false, "kinetic_energy": "Se 97%", "motion": "stretches In–Se"}, {"frequency_cm-1": 157, "symmetry": "B2u (∥ b)", "relative_intensity": 9, "raman_active": false, "kinetic_energy": "Se 68%, In 28%", "motion": "stretches In–Se"}, {"frequency_cm-1": 161, "symmetry": "Ag", "relative_intensity": null, "raman_active": true, "kinetic_energy": "Se 64%, In 36%", "motion": "stretches In–Se"}, {"frequency_cm-1": 161, "symmetry": "B3u (∥ a)", "relative_intensity": 41, "raman_active": false, "kinetic_energy": "Se 71%, In 26%", "motion": "stretches In–Se"}, {"frequency_cm-1": 163, "symmetry": "B3g", "relative_intensity": null, "raman_active": true, "kinetic_energy": "Se 68%, In 32%", "motion": "stretches In–Se"}, {"frequency_cm-1": 163, "symmetry": "B1g", "relative_intensity": null, "raman_active": true, "kinetic_energy": "Se 69%, In 31%", "motion": "stretches In–Se"}, {"frequency_cm-1": 165, "symmetry": "B2g", "relative_intensity": null, "raman_active": true, "kinetic_energy": "Se 65%, In 34%", "motion": "stretches In–Se"}, {"frequency_cm-1": 168, "symmetry": "B1u (∥ c)", "relative_intensity": 0, "raman_active": false, "kinetic_energy": "Se 71%, In 23%", "motion": "stretches In–Se"}, {"frequency_cm-1": 172, "symmetry": "B2g", "relative_intensity": null, "raman_active": true, "kinetic_energy": "Se 86%", "motion": "stretches In–Se"}, {"frequency_cm-1": 176, "symmetry": "B3u (∥ a)", "relative_intensity": 0, "raman_active": false, "kinetic_energy": "Se 79%"}, {"frequency_cm-1": 179, "symmetry": "Ag", "relative_intensity": null, "raman_active": true, "kinetic_energy": "Se 79%, In 19%", "motion": "stretches In–Se"}, {"frequency_cm-1": 185, "symmetry": "Ag", "relative_intensity": null, "raman_active": true, "kinetic_energy": "Se 72%, Sb 21%", "motion": "stretches Sb–Se"}, {"frequency_cm-1": 185, "symmetry": "B1u (∥ c)", "relative_intensity": 36, "raman_active": false, "kinetic_energy": "Se 69%, Sb 26%", "motion": "stretches Sb–Se"}, {"frequency_cm-1": 194, "symmetry": "B1u (∥ c)", "relative_intensity": 47, "raman_active": false, "kinetic_energy": "Se 51%, In 48%", "motion": "stretches In–Se"}, {"frequency_cm-1": 197, "symmetry": "B2g", "relative_intensity": null, "raman_active": true, "kinetic_energy": "Se 66%, Sb 33%", "motion": "stretches Sb–Se"}, {"frequency_cm-1": 199, "symmetry": "Ag", "relative_intensity": null, "raman_active": true, "kinetic_energy": "Se 61%, Sb 31%", "motion": "stretches Sb–Se"}, {"frequency_cm-1": 203, "symmetry": "B2g", "relative_intensity": null, "raman_active": true, "kinetic_energy": "Se 55%, Sb 34%", "motion": "stretches Sb–Se"}, {"frequency_cm-1": 206, "symmetry": "Ag", "relative_intensity": null, "raman_active": true, "kinetic_energy": "Se 62%, In 23%", "motion": "stretches In–Se"}, {"frequency_cm-1": 209, "symmetry": "B2g", "relative_intensity": null, "raman_active": true, "kinetic_energy": "Se 62%, In 33%", "motion": "stretches In–Se"}, {"frequency_cm-1": 210, "symmetry": "B3u (∥ a)", "relative_intensity": 2, "raman_active": false, "kinetic_energy": "Se 55%, Sb 38%", "motion": "stretches Sb–Se"}, {"frequency_cm-1": 215, "symmetry": "B1u (∥ c)", "relative_intensity": 0, "raman_active": false, "kinetic_energy": "Se 56%, Sb 38%", "motion": "stretches Sb–Se"}, {"frequency_cm-1": 223, "symmetry": "B3u (∥ a)", "relative_intensity": 0, "raman_active": false, "kinetic_energy": "Se 55%, In 29%, Sb 15%", "motion": "stretches In–Se"}]}, "ground_state": {"method": "r²SCAN+rVV10", "program": "dft", "energy_above_hull_meV_per_atom": 0, "magnetic_order": "none"}, "notes_on_the_results": {"notes": ["The second strongest line, at 137 cm⁻¹, is 94% as strong as the strongest, so a small error could make them change places.", "The Born charges, as means over directions and each element's atoms, are 3.82 for In, 4.00 for Sb and −2.61 for Se. A line's dipole needn't follow from the mean Born charges, since their principal values run from 2.12 to 4.91 for In, from 2.04 to 5.39 for Sb and from −4.03 to −1.02 for Se.", "The lowest vibration at Γ, at 20 cm⁻¹, is too near zero to tell whether the crystal would distort."]}, "run_times": {"this_property": ["r²SCAN+rVV10 finite-difference Γ-point phonons with their ground state (20 atoms, 48 k-points): 4.4 min on 16 vCPUs (AMD EPYC).", "r²SCAN DFPT permittivity and Born charges with their ground state (20 atoms, 48 k-points, further k-points of its own for the field's response): 12 min on 4 vCPUs (Intel Xeon 6975P-C).", "Together these used 2.0 vCPU-hours."]}}